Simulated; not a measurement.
{"material": "amorphous Sb₃₆Te₃₈Se₂₆", "family": "infrared chalcogenide glasses", "design": {"base": "Sb", "second": "Se", "second_percent": 26, "third": "Te", "third_percent": 38, "fourth": null, "fourth_percent": 0}, "nominal_atomic_percent": {"Sb": 36.0, "Se": 26.0, "Te": 38.0}, "method": "One cell of this glass, which learned potentials quenched from the melt and DFT then relaxed. One cell's values scatter about the glass's. The melts were cooled under a load, which was chosen to bring six trial glasses near their measured densities. So fast a quench leaves more disorder than a real glass has, and the composition may really crystallise or unmix. The cells were relaxed in r²SCAN+rVV10 at one k-point, without spin, first by VASP and then more tightly by our DFT code, which moved this cell's atoms by up to 1.09 Å. The density, the neighbours, the spectrum and HSE06's levels are our DFT code's, of the cells as it left them. The moduli, the formation energy and any dielectric constant are VASP's, of the cells as VASP had left them. A cell counts as relaxed if no force is over 0.15 eV/Å. A learned potential proposes how the ions follow a strain or a field, and directions in which it slides are pinned. That can leave one cell's modulus a fifth too high. The moduli are Voigt's averages, an upper bound. Neighbours are counted within 0.4 Å of the sum of their covalent radii but not across four-membered rings, and their means are over the atoms. The mean bond length averages each kind of bond's median. The formation energy is from the elements' crystals and molecules, whose runs had their own cutoff and k-meshes, with no correction. The electrons' responses are plain r²SCAN's. The spectrum is our DFT code's, of independent electrons on a 2×2×2 mesh, with the empty bands raised by HSE06's shift. Tauc's line is fitted where α is 100,000 to 400,000 per cm. The index is at 1550 nm, from that spectrum alone. The index leaves out the defects' absorption, below the Tauc gap or under 0.25 eV in r²SCAN. From that cut up to the foot of the range of Tauc's fit, or to 0.2 eV above the cut if that is higher, ε₂ is capped by a curve of Tauc's form, (1 − cut/E)², which is scaled to meet the spectrum there, so that ε₂ falls to zero with no step. That shape is a choice. The cut, and the share of ε₂ that the cap keeps, are the whole glass's. A nearly gapless cell's index can be a fifth from the others'. In plain r²SCAN this cell's gap is 0.76 eV at Γ, but 0.60 eV on the spectrum's mesh, so a gap at Γ overstates its band gap.", "check_against_measurements": {"summary": "Against measurements on chalcogenide films and glasses, this method's mean error, and its root-mean-square error in a change, were: density 3% low and 4% (32 cases, and 1 with no value); Young's modulus 14% low and 20% (32 cases); index 7% high and 11% (18 cases); dielectric constant κ 4% high and 24% (8 cases, and 2 with no value); Tauc gap 22% low and 29% (27 cases). Over amorphous materials of all sorts, they were 1% high and 2% for 50 bond lengths, and 1% high and 13% for 53 coordination numbers. Between like materials the Tauc gap did no better than predicting no change. There were too few cases to judge dielectric constant κ. No formation energy or thermal conductivity was compared. The check didn't have the cap on the spectrum, or our DFT code's relaxation, spectra and levels, so the errors with those are untested.", "properties": {"density": {"bar": "met", "least_change_taken_as_resolved": "10%"}, "Young's modulus": {"bar": "missed, with an error in a change of 20%, against a bar of 13% and 44% for predicting no change", "least_change_taken_as_resolved": "22%"}, "refractive index": {"bar": "missed, with an error in a change of 11%, against a bar of 3.5% and 22% for predicting no change", "least_change_taken_as_resolved": "13%"}, "mean bond length": {"bar": "missed, with an error in a change of 2.7% among films, against a bar of 2% and 22% for predicting no change", "least_change_taken_as_resolved": "4%"}, "mean coordination number": {"bar": "missed, with an error in a change of 13% (15% among films), against a bar of 10% and 69% for predicting no change", "least_change_taken_as_resolved": "17%"}}, "failed": {"Tauc gap, between like materials": "an error in a change of 29%, against a bar of 9% and 24% for predicting no change"}}, "atoms_in_the_cell": {"Sb": 36, "Se": 26, "Te": 38}, "density_g_per_cm3": 5.612, "youngs_modulus_gpa": null, "mean_coordination": 2.5, "mean_bond_length_angstrom": 2.766, "formation_energy_ev_per_atom": -0.065, "refractive_index": 4.009, "tauc_gap_ev": 0.909, "bulk_modulus_gpa": null, "shear_modulus_gpa": null, "hse06_gap_between_levels_at_gamma_ev": 1.066, "failures": ["It gave no response to a field. As VASP had left it, its gap in r²SCAN is under 0.25 eV, which is too narrow for a finite field."], "structure_from_the_learned_potential": {"cubic_cell_side_angstrom": 14.746, "positions_angstrom": {"Sb": [[1.786, 9.818, 1.762], [7.889, 10.873, 8.488], [8.959, 9.631, 2.537], [1.114, 13.797, 1.102], [11.687, 6.622, 11.911], [1.844, 10.114, 8.226], [9.701, 9.488, 12.08], [6.471, 5.747, 12.665], [12.156, 13.37, 11.03], [11.027, 8.866, 6.2], [13.804, 11.198, 4.715], [10.565, 13.51, 14.408], [8.843, 3.64, 9.622], [0.341, 8.477, 12.344], [3.142, 3.702, 6.063], [8.902, 6.233, 4.685], [5.318, 9.858, 1.108], [12.152, 9.748, 0.493], [2.727, 1.873, 14.402], [5.176, 13.518, 9.095], [14.632, 1.361, 8.77], [11.541, 13.125, 7.09], [9.042, 2.385, 5.848], [4.77, 0.921, 2.859], [14.314, 2.601, 1.481], [7.712, 12.406, 4.74], [5.354, 10.193, 12.08], [1.107, 7.641, 5.062], [1.852, 5.832, 1.647], [4.213, 6.56, 8.158], [3.081, 1.884, 11.474], [4.743, 9.786, 5.483], [7.679, 2.274, 13.784], [1.574, 12.741, 11.27], [0.858, 0.262, 4.629], [11.468, 5.191, 1.509]], "Se": [[9.804, 8.527, 0.33], [11.154, 7.543, 3.934], [14.09, 11.951, 10.135], [14.698, 8.158, 2.493], [13.578, 9.244, 6.53], [11.927, 10.691, 12.821], [11.11, 11.474, 4.996], [7.265, 11.485, 1.646], [12.165, 0.677, 9.331], [4.439, 9.764, 8.082], [2.346, 10.108, 10.96], [4.844, 0.235, 0.402], [13.201, 7.079, 13.983], [14.292, 12.995, 6.51], [8.562, 13.092, 7.213], [13.733, 2.044, 5.84], [6.586, 8.699, 13.854], [0.636, 0.869, 11.378], [1.921, 10.163, 5.246], [2.584, 13.131, 3.06], [4.227, 11.446, 14.067], [2.934, 1.2, 6.756], [3.507, 4.13, 8.65], [11.1, 11.976, 1.685], [8.319, 1.41, 8.374], [13.53, 4.579, 2.965]], "Te": [[6.55, 4.135, 5.704], [13.112, 14.442, 13.504], [4.256, 7.107, 10.991], [8.969, 4.776, 13.776], [13.335, 7.964, 10.087], [0.336, 4.262, 6.262], [14.234, 4.15, 9.259], [5.032, 12.623, 5.497], [2.071, 2.524, 3.095], [9.674, 1.161, 12.006], [11.77, 2.801, 14.622], [0.277, 11.326, 14.64], [4.139, 4.327, 0.27], [7.266, 5.475, 8.058], [9.467, 3.908, 3.141], [7.1, 7.464, 2.838], [6.268, 3.228, 11.33], [3.572, 6.689, 4.025], [2.425, 13.237, 8.57], [1.455, 7.205, 8.081], [1.691, 6.077, 11.529], [2.717, 7.908, 14.63], [13.573, 14.216, 2.729], [4.646, 14.312, 11.796], [0.619, 4.133, 14.055], [8.387, 13.8, 10.714], [12.321, 3.898, 11.378], [11.213, 0.39, 5.183], [5.506, 1.229, 7.693], [6.031, 3.498, 2.115], [7.905, 11.785, 12.618], [7.656, 9.224, 6.207], [10.497, 10.155, 9.346], [11.038, 3.933, 7.408], [7.561, 7.395, 10.643], [9.96, 1.097, 1.326], [7.691, 0.313, 3.648], [10.774, 6.588, 8.202]]}}, "structure_relaxed_by_dft": {"cubic_cell_side_angstrom": 14.947, "positions_angstrom": {"Sb": [[1.793, 9.609, 1.847], [7.874, 11.131, 8.643], [8.985, 9.999, 2.465], [1.203, 13.652, 1.075], [11.8, 6.742, 11.911], [1.744, 10.475, 8.158], [9.592, 9.792, 12.251], [6.647, 6.144, 12.714], [12.373, 13.561, 11.267], [11.073, 8.996, 6.212], [14.093, 10.95, 4.847], [10.721, 13.655, 14.667], [9.014, 3.658, 9.707], [0.324, 8.42, 12.669], [3.195, 3.878, 6.109], [8.964, 6.497, 4.443], [5.438, 10.116, 0.977], [12.198, 9.816, 0.466], [2.843, 1.978, 14.551], [5.06, 13.836, 9.168], [0.006, 1.4, 9.105], [11.821, 13.067, 7.21], [9.036, 2.55, 5.855], [4.357, 0.459, 2.787], [14.437, 2.359, 1.376], [7.844, 12.784, 4.956], [5.225, 10.056, 12.045], [1.18, 7.452, 5.495], [2.006, 5.753, 1.694], [4.37, 7.065, 8.026], [3.151, 2.043, 11.622], [4.888, 10.211, 5.527], [7.651, 2.545, 13.553], [1.592, 12.819, 11.439], [0.843, 14.835, 4.825], [11.788, 5.092, 1.579]], "Se": [[9.84, 8.613, 0.432], [11.275, 7.735, 3.924], [14.254, 12.036, 10.435], [0.152, 7.702, 2.485], [13.57, 9.084, 6.722], [11.911, 10.874, 13.054], [11.216, 11.509, 5.141], [7.373, 11.805, 1.468], [12.504, 0.579, 9.515], [4.338, 10.261, 8.085], [2.347, 10.362, 10.993], [4.609, 0.116, 0.242], [13.319, 7.303, 14.101], [14.444, 12.776, 6.639], [8.724, 13.289, 7.372], [13.902, 1.487, 5.961], [6.77, 8.974, 13.926], [0.641, 1.255, 11.659], [1.772, 10.319, 5.36], [2.86, 12.955, 2.896], [4.027, 11.267, 14.075], [2.767, 1.504, 7.249], [3.828, 4.577, 8.535], [11.209, 12.102, 1.724], [8.452, 1.544, 8.304], [13.527, 3.992, 3.176]], "Te": [[6.688, 4.171, 5.559], [13.314, 14.507, 13.778], [4.204, 7.212, 11.155], [9.132, 4.929, 13.717], [13.593, 8.226, 10.376], [0.461, 4.524, 6.093], [14.195, 4.377, 9.173], [5.157, 13.071, 5.601], [2.041, 2.121, 3.217], [9.731, 1.215, 12.09], [11.869, 2.797, 14.792], [0.288, 11.158, 14.938], [4.552, 4.22, 0.274], [8.21, 5.478, 7.645], [9.448, 4.227, 2.864], [7.031, 7.883, 2.859], [6.405, 3.608, 11.14], [3.939, 6.932, 4.988], [2.275, 13.629, 8.762], [1.606, 7.553, 8.37], [1.719, 6.023, 11.86], [3.066, 7.786, 0.065], [13.967, 13.93, 2.872], [4.633, 14.62, 11.874], [0.596, 4.363, 14.584], [8.449, 14.091, 10.756], [12.724, 4.078, 11.615], [11.671, 0.344, 5.434], [5.327, 1.383, 7.863], [5.938, 3.008, 2.317], [7.828, 12.101, 12.589], [7.523, 9.463, 6.381], [10.456, 10.333, 9.548], [11.775, 4.407, 7.694], [7.408, 7.817, 10.581], [10.308, 1.03, 1.435], [8.08, 0.528, 4.021], [10.941, 6.841, 8.75]]}}, "structure_as_vasp_had_left_it": {"cubic_cell_side_angstrom": 14.896, "positions_angstrom": {"Sb": [[1.871, 9.866, 1.749], [7.915, 11.033, 8.658], [9.074, 9.76, 2.606], [1.141, 13.909, 1.081], [11.771, 6.689, 11.929], [1.838, 10.308, 8.273], [9.674, 9.608, 12.227], [6.532, 5.841, 12.83], [12.311, 13.561, 11.155], [11.145, 9.043, 6.179], [14.072, 11.22, 4.741], [10.665, 13.579, 14.576], [9.436, 3.711, 9.443], [0.298, 8.516, 12.553], [3.229, 3.771, 6.113], [8.981, 6.259, 4.736], [5.456, 9.915, 1.087], [12.24, 9.815, 0.47], [2.643, 2.059, 14.433], [5.137, 13.696, 9.274], [0.018, 1.442, 8.959], [11.875, 13.101, 7.2], [9.235, 2.279, 5.863], [4.435, 0.814, 2.787], [14.322, 2.595, 1.417], [7.903, 12.577, 4.926], [5.341, 10.26, 12.208], [1.13, 7.728, 5.077], [1.859, 5.919, 1.659], [4.206, 6.743, 8.313], [3.165, 2.007, 11.535], [4.925, 9.895, 5.674], [7.607, 2.265, 13.862], [1.563, 12.85, 11.385], [0.769, 0.264, 4.725], [11.52, 5.17, 1.459]], "Se": [[9.909, 8.53, 0.468], [11.289, 7.527, 4.048], [14.193, 12.007, 10.358], [0.024, 8.209, 2.493], [13.661, 9.288, 6.593], [11.925, 10.808, 12.975], [11.343, 11.632, 5.012], [7.391, 11.562, 1.672], [12.46, 0.595, 9.348], [4.422, 9.993, 8.246], [2.325, 10.273, 11.046], [4.657, 0.341, 0.292], [13.275, 7.193, 14.032], [14.521, 12.995, 6.587], [8.758, 13.165, 7.354], [13.724, 1.917, 5.789], [6.752, 8.86, 13.934], [0.632, 1.005, 11.486], [1.918, 10.276, 5.281], [2.717, 13.312, 3.015], [4.246, 11.473, 14.243], [3.226, 1.198, 6.685], [3.464, 4.274, 8.683], [11.253, 12.046, 1.695], [8.765, 1.451, 8.369], [13.555, 4.539, 2.975]], "Te": [[6.787, 4.047, 5.781], [13.221, 14.548, 13.68], [4.207, 7.081, 11.194], [9.043, 4.719, 13.811], [13.498, 8.116, 10.257], [0.446, 4.271, 6.124], [14.187, 4.254, 9.2], [5.165, 12.727, 5.511], [2.07, 2.47, 3.139], [9.639, 1.089, 12.114], [11.763, 2.724, 14.816], [0.309, 11.399, 14.834], [4.169, 4.432, 0.279], [7.374, 5.331, 8.238], [9.475, 4.038, 3.07], [7.145, 7.665, 3.022], [6.223, 3.288, 11.54], [3.589, 6.825, 3.939], [2.387, 13.493, 8.712], [1.502, 7.39, 8.139], [1.613, 6.112, 11.624], [2.82, 7.939, 14.761], [13.805, 14.146, 2.828], [4.611, 14.499, 11.949], [0.466, 4.22, 14.22], [8.38, 13.935, 10.776], [12.51, 3.961, 11.44], [11.568, 0.305, 5.331], [5.592, 1.234, 7.836], [5.95, 3.405, 2.089], [7.884, 11.931, 12.675], [7.642, 9.289, 6.465], [10.515, 10.232, 9.532], [11.315, 4.455, 7.32], [7.463, 7.48, 10.677], [10.098, 0.952, 1.44], [7.833, 0.439, 4.086], [10.897, 6.986, 8.405]]}}, "notes_on_the_results": {"why_null": "Values of youngs_modulus_gpa, bulk_modulus_gpa and shear_modulus_gpa that aren't known to be sound are left out."}, "run_times": ["melt and quench on a learned NEP in LAMMPS, and an anneal on PET-MAD-S 1.6, 6 runs (100 atoms): 1,086 to 1,460 s each on 4 vCPUs (Intel Xeon).", "r²SCAN+rVV10 relaxation in our DFT code, 6 runs (100 atoms): 132 to 391 s each on 8 vCPUs (AMD EPYC, Intel Xeon).", "r²SCAN optical spectrum and HSE06 levels in our DFT code, 6 runs (100 atoms): 135 to 324 s each on 16 vCPUs (AMD EPYC, Intel Xeon)."]}